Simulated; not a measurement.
{"material": "amorphous Al₇₈Si₂₂ oxynitride with 7% N", "family": "silicate glasses and oxynitrides", "design": {"base": "Al", "second": "Si", "second_percent": 22, "third": null, "third_percent": 0, "fourth": null, "fourth_percent": 0, "nitrogen": 7}, "nominal_atomic_percent": {"Al": 30.52, "N": 4.26, "O": 56.61, "Si": 8.61}, "method": "One cell of this glass, which learned potentials quenched from the melt and DFT then relaxed. One cell's values scatter about the glass's. Springs kept the hot anions from pairing. So fast a quench leaves more disorder than a real glass has, and the composition may really crystallise or unmix. VASP then calculated the cells in r²SCAN+rVV10 at one k-point, without spin. A cell counts as relaxed if no force is over 0.15 eV/Å. A learned potential proposes how the ions follow a strain or a field, and directions in which it slides are pinned. That can leave one cell's modulus a fifth too high. The moduli are Voigt's averages, an upper bound. Neighbours are counted within 1.32 times the cation's usual distance to its three nearest anions, and their means are over the cations. The mean bond length averages each kind of bond's median. The formation energy is from the elements' crystals and molecules, whose runs had their own cutoff and k-meshes, with no correction. The electrons' responses are plain r²SCAN's. The spectrum is of independent electrons on a finer mesh, with the empty bands raised by HSE06's shift. Tauc's line is fitted where α is 30,000 to 200,000 per cm, and no gap is given where it ends well below the cells' lowest transitions. The index is at 633 nm, from ε∞ in a finite field, with that spectrum's dispersion.", "check_against_measurements": {"summary": "Against measurements on dense films and bulk glasses of oxides and oxynitrides, this method's mean error, and its root-mean-square error in a change, were: density 1% low and 5% (45 cases); Young's modulus 18% low and 21% (29 cases); index 1% high and 3% (34 cases); dielectric constant κ 3% low and 37% (76 cases); Tauc gap 13% low and 23% (31 cases, and 1 with no value). Over amorphous materials of all sorts, they were 1% high and 2% for 50 bond lengths, and 1% high and 13% for 53 coordination numbers. No formation energy or thermal conductivity was compared.", "properties": {"density": {"bar": "met", "least_change_taken_as_resolved": "12%"}, "Young's modulus": {"bar": "missed, with an error in a change of 21% (23% among films), against a bar of 11% and 64% for predicting no change", "least_change_taken_as_resolved": "26%"}, "refractive index": {"bar": "missed, with an error in a change of 4.1% among films, against a bar of 3.5% and 19% for predicting no change", "least_change_taken_as_resolved": "7%"}, "dielectric constant κ": {"bar": "missed, with an error in a change of 37% (45% among films), against a bar of 15% and 90% for predicting no change", "least_change_taken_as_resolved": "45%"}, "Tauc gap": {"bar": "missed, with an error in a change of 23%, against a bar of 9% and 39% for predicting no change", "least_change_taken_as_resolved": "26%"}, "mean bond length": {"bar": "missed, with an error in a change of 2.7% among films, against a bar of 2% and 22% for predicting no change", "least_change_taken_as_resolved": "4%"}, "mean coordination number": {"bar": "missed, with an error in a change of 13% (15% among films), against a bar of 10% and 69% for predicting no change", "least_change_taken_as_resolved": "17%"}}}, "atoms_in_the_cell": {"Al": 30, "N": 4, "O": 55, "Si": 8}, "density_g_per_cm3": 2.873, "youngs_modulus_gpa": 136.218, "mean_coordination": 4.237, "mean_bond_length_angstrom": 1.765, "formation_energy_ev_per_atom": -2.994, "static_dielectric_constant": 6.871, "refractive_index": 1.646, "tauc_gap_ev": 5.505, "bulk_modulus_gpa": 101.363, "shear_modulus_gpa": 53.376, "electronic_dielectric_constant": 2.669, "hse06_gap_between_levels_at_gamma_ev": 5.168, "failures": [], "structure_from_the_learned_potential": {"cubic_cell_side_angstrom": 10.453, "positions_angstrom": {"Al": [[5.513, 5.786, 9.036], [1.113, 2.522, 6.919], [5.088, 9.615, 5.953], [0.644, 6.467, 2.241], [2.328, 7.731, 6.976], [9.307, 2.851, 9.39], [1.711, 5.339, 4.756], [8.615, 5.699, 7.938], [4.479, 8.502, 0.159], [7.465, 8.056, 0.651], [4.752, 3.727, 0.854], [0.337, 2.669, 4.278], [8.989, 8.402, 3.428], [3.721, 0.374, 3.446], [7.037, 1.986, 1.065], [3.523, 4.642, 6.548], [9.848, 3.501, 1.926], [6.94, 0.11, 3.684], [1.081, 1.529, 1.105], [7.648, 3.963, 3.425], [8.574, 9.873, 8.663], [3.885, 5.823, 3.117], [9.151, 0.428, 5.564], [10.286, 9.13, 0.632], [6.534, 7.969, 8.184], [3.897, 1.996, 7.293], [4.576, 3.428, 4.148], [2.077, 10.073, 5.966], [6.309, 2.177, 5.835], [0.762, 9.691, 3.324]], "N": [[7.763, 3.65, 1.569], [0.941, 8.668, 6.212], [2.547, 3.458, 7.734], [5.195, 9.856, 4.017]], "O": [[10.216, 2.543, 8.017], [1.671, 5.614, 9.427], [6.011, 4.601, 10.269], [4.092, 5.324, 8.183], [9.233, 3.226, 3.674], [4.879, 7.158, 3.437], [7.256, 8.69, 3.57], [9.057, 9.664, 6.9], [2.576, 1.538, 0.225], [5.085, 0.888, 6.327], [9.034, 7.552, 5.219], [7.52, 0.913, 5.136], [0.071, 1.49, 5.57], [6.919, 6.181, 8.062], [9.904, 10.072, 9.704], [7.094, 0.25, 8.333], [8.934, 5.045, 6.368], [7.6, 2.162, 9.808], [2.354, 1.124, 6.816], [0.732, 7.553, 0.532], [4.727, 4.419, 2.458], [0.056, 5.715, 4.308], [2.277, 7.993, 8.701], [7.872, 5.617, 3.949], [1.342, 3.645, 5.328], [3.476, 8.998, 6.343], [0.711, 10.309, 1.663], [7.356, 0.765, 2.178], [9.526, 7.216, 7.787], [5.855, 8.501, 1.421], [3.367, 4.105, 10.441], [3.722, 10.295, 1.799], [3.265, 7.299, 0.575], [4.466, 10.106, 9.912], [3.663, 4.904, 4.679], [5.291, 7.506, 9.381], [10.225, 5.142, 1.617], [3.753, 2.046, 3.652], [7.171, 2.668, 7.273], [2.165, 5.998, 3.042], [5.189, 1.985, 0.886], [9.586, 9.993, 4.065], [0.272, 8.005, 3.075], [6.225, 8.556, 6.647], [2.346, 6.093, 6.295], [8.832, 8.639, 1.566], [0.872, 2.462, 2.615], [6.355, 3.133, 4.28], [5.03, 2.06, 8.698], [7.587, 6.357, 0.756], [7.694, 8.512, 9.416], [10.153, 2.48, 0.439], [4.663, 3.262, 6.128], [8.637, 4.599, 9.459], [2.169, 10.259, 4.174]], "Si": [[2.786, 4.496, 9.02], [5.679, 8.464, 3.109], [9.856, 8.22, 6.569], [1.994, 7.115, 10.004], [6.605, 1.76, 8.482], [7.618, 4.838, 0.361], [9.064, 5.859, 5.001], [3.967, 0.783, 0.492]]}}, "structure_relaxed_by_dft": {"cubic_cell_side_angstrom": 10.442, "positions_angstrom": {"Al": [[5.506, 5.767, 9.027], [1.113, 2.511, 6.909], [5.091, 9.604, 5.948], [0.639, 6.461, 2.243], [2.329, 7.724, 6.969], [9.293, 2.843, 9.377], [1.714, 5.336, 4.747], [8.607, 5.678, 7.932], [4.474, 8.488, 0.161], [7.457, 8.052, 0.647], [4.744, 3.716, 0.852], [0.341, 2.666, 4.272], [8.978, 8.389, 3.425], [3.711, 0.369, 3.434], [7.04, 1.979, 1.069], [3.507, 4.632, 6.536], [9.838, 3.495, 1.922], [6.947, 0.107, 3.688], [1.077, 1.527, 1.1], [7.643, 3.961, 3.426], [8.561, 9.874, 8.653], [3.878, 5.818, 3.102], [9.142, 0.43, 5.565], [10.275, 9.129, 0.632], [6.526, 7.948, 8.175], [3.887, 1.994, 7.285], [4.572, 3.432, 4.14], [2.077, 10.057, 5.963], [6.292, 2.18, 5.83], [0.757, 9.684, 3.326]], "N": [[7.76, 3.648, 1.574], [0.942, 8.662, 6.216], [2.54, 3.448, 7.729], [5.193, 9.849, 4.014]], "O": [[10.195, 2.54, 7.997], [1.66, 5.609, 9.411], [6.004, 4.591, 10.264], [4.084, 5.311, 8.172], [9.225, 3.218, 3.67], [4.873, 7.15, 3.435], [7.25, 8.677, 3.574], [9.047, 9.656, 6.9], [2.572, 1.532, 0.219], [5.081, 0.886, 6.327], [9.025, 7.547, 5.219], [7.511, 0.918, 5.142], [0.077, 1.487, 5.565], [6.915, 6.165, 8.059], [9.895, 10.073, 9.692], [7.094, 0.275, 8.318], [8.919, 5.031, 6.359], [7.59, 2.172, 9.803], [2.356, 1.119, 6.808], [0.727, 7.552, 0.53], [4.727, 4.411, 2.455], [0.059, 5.71, 4.303], [2.286, 7.991, 8.695], [7.868, 5.617, 3.933], [1.352, 3.641, 5.32], [3.48, 8.978, 6.328], [0.708, 10.303, 1.667], [7.361, 0.757, 2.179], [9.518, 7.197, 7.786], [5.851, 8.49, 1.417], [3.358, 4.109, 10.439], [3.719, 10.267, 1.788], [3.259, 7.284, 0.583], [4.471, 10.087, 9.891], [3.658, 4.907, 4.668], [5.288, 7.486, 9.377], [10.21, 5.139, 1.611], [3.769, 2.039, 3.633], [7.144, 2.698, 7.267], [2.158, 5.989, 3.034], [5.187, 1.975, 0.887], [9.571, 9.982, 4.067], [0.274, 8.001, 3.068], [6.234, 8.548, 6.637], [2.334, 6.084, 6.293], [8.823, 8.635, 1.562], [0.879, 2.468, 2.606], [6.349, 3.137, 4.278], [5.012, 2.07, 8.696], [7.574, 6.355, 0.758], [7.681, 8.513, 9.401], [10.138, 2.474, 0.436], [4.641, 3.253, 6.107], [8.63, 4.589, 9.453], [2.168, 10.245, 4.171]], "Si": [[2.779, 4.488, 9.011], [5.673, 8.457, 3.106], [9.847, 8.211, 6.571], [1.988, 7.109, 9.993], [6.591, 1.78, 8.478], [7.612, 4.835, 0.368], [9.053, 5.855, 4.997], [3.969, 0.778, 0.483]]}}, "run_times": ["melt and quench on the learned potential PET-MAD-S 1.6 (with VASP's single points, to correct its pressure), 6 runs (97 to 102 atoms): 3,824 to 9,994 s each on 4 vCPUs (AMD EPYC, Intel Xeon).", "r²SCAN+rVV10 relaxation in VASP, 6 runs (97 to 102 atoms): 157 to 590 s each on 16 vCPUs (AMD EPYC, Intel Xeon).", "r²SCAN response to a field in VASP, 4 runs (97 to 102 atoms): 595 to 889 s each on 16 vCPUs (AMD EPYC, Intel Xeon).", "r²SCAN+rVV10 force constants in VASP, 4 runs (97 to 102 atoms): 311 to 530 s each on 16 vCPUs (AMD EPYC, Intel Xeon).", "r²SCAN+rVV10 elastic constants in VASP, 6 runs (97 to 102 atoms): 584 to 1,035 s each on 16 vCPUs (AMD EPYC).", "HSE06 levels in VASP, 4 runs (97 to 102 atoms): 117 to 137 s each on 16 vCPUs (AMD EPYC, Intel Xeon).", "r²SCAN optical spectrum in VASP, 4 runs (97 to 102 atoms): 285 to 444 s each on 16 vCPUs (AMD EPYC, Intel Xeon)."]}